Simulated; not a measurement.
{"series": "Capture at the levels of C_O–H_i in α-quartz SiO₂", "what_changes": "the charge", "about": "These values are gathered from the members' own records, and the series may have further members that aren't given here. A pair of members is compared in the methods that have both. The methods disagree on it if two put it in opposite orders, each by more than any stated margin, and it's otherwise too close to tell if one is within that margin. Signs are counted likewise. A percentage is null where the mean size is within the margin. Agreement between methods doesn't show that they're right.", "quantities": [{"quantity": "the level above the valence band, in eV", "methods_and_checks": ["DFT, in supercells of 120 to 224 sites, with the screened hybrid HSE06, r²SCAN with 1/ε∞ of exact exchange (DD-r²SCAN), the middle-range hybrid HISS and plain r²SCAN. Each has its own band edges and its own curves, along the line between the two charges' minima. A small v is a vacancy. HSE06's levels passed their lab check, missing 55 measured ones, mostly in Si, Ge and GaN, by 0.13 eV on average (10% of the gap), while HISS's and r²SCAN's failed it. HSE06's differences within a host missed by 0.14 eV, nearly their own mean size, its only three in oxides were about 0.4 eV too shallow, and no gate oxide or silicon nitride was checked."], "members": [{"member": "(+1/0)", "note": "Its own record has further notes.", "HSE06": 1.6, "DD-r²SCAN": 3.07, "HISS": 2.2, "r²SCAN": 0.76}, {"member": "(0/-1)", "note": "Its own record has further notes.", "HSE06": 5.16, "DD-r²SCAN": 7.07, "HISS": 5.99, "r²SCAN": 4.32}], "agreement": {"margin": 0.03, "all methods": {"on_each_member's_sign": {"agree": 2, "disagree": 0}, "on_each_pair's_order": {"disagree": 0}}, "DD-r²SCAN against HSE06": {"on_each_member's_sign": {"agree": 2, "disagree": 0}, "on_each_pair's_order": {"disagree": 0}, "mean_difference": 1.69, "mean_absolute_difference_as_percent_of_the_mean_size": 50.0, "mean_absolute_difference_in_changes_between_members_as_percent_of_their_mean_size": 12.4}, "HISS against HSE06": {"on_each_member's_sign": {"agree": 2, "disagree": 0}, "on_each_pair's_order": {"disagree": 0}, "mean_difference": 0.715, "mean_absolute_difference_as_percent_of_the_mean_size": 21.2, "mean_absolute_difference_in_changes_between_members_as_percent_of_their_mean_size": 6.5}, "r²SCAN against HSE06": {"on_each_member's_sign": {"agree": 2, "disagree": 0}, "on_each_pair's_order": {"disagree": 0}, "mean_difference": -0.84, "mean_absolute_difference_as_percent_of_the_mean_size": 24.9, "mean_absolute_difference_in_changes_between_members_as_percent_of_their_mean_size": 0.0}}}, {"quantity": "the mean of the two charges' relaxation energies, in eV", "methods_and_checks": ["DFT, in supercells of 120 to 224 sites, with the screened hybrid HSE06, r²SCAN with 1/ε∞ of exact exchange (DD-r²SCAN), the middle-range hybrid HISS and plain r²SCAN. Each has its own band edges and its own curves, along the line between the two charges' minima. A small v is a vacancy. These missed their lab check: 20 in HSE06, mostly in GaN, were too large by 0.17 eV on average (53% of their mean), as an offset and not a factor, though changes within a host were good to 28%."], "members": [{"member": "(+1/0)", "note": "Its own record has further notes.", "HSE06": 1.08, "DD-r²SCAN": 1.2, "HISS": 1.19, "r²SCAN": 0.95}, {"member": "(0/-1)", "note": "Its own record has further notes.", "HSE06": 1.17, "DD-r²SCAN": 1.21, "HISS": 1.21, "r²SCAN": 1.15}], "agreement": {"margin": 0.03, "all methods": {"on_each_member's_sign": {"agree": 2, "disagree": 0}, "on_each_pair's_order": {"agree": 0, "disagree": 0}}, "DD-r²SCAN against HSE06": {"on_each_member's_sign": {"agree": 2, "disagree": 0}, "on_each_pair's_order": {"agree": 0, "disagree": 0}, "mean_difference": 0.08, "mean_absolute_difference_as_percent_of_the_mean_size": 7.1, "mean_absolute_difference_in_changes_between_members_as_percent_of_their_mean_size": 88.9}, "HISS against HSE06": {"on_each_member's_sign": {"agree": 2, "disagree": 0}, "on_each_pair's_order": {"agree": 0, "disagree": 0}, "mean_difference": 0.075, "mean_absolute_difference_as_percent_of_the_mean_size": 6.7, "mean_absolute_difference_in_changes_between_members_as_percent_of_their_mean_size": 77.8}, "r²SCAN against HSE06": {"on_each_member's_sign": {"agree": 2, "disagree": 0}, "on_each_pair's_order": {"disagree": 0}, "mean_difference": -0.075, "mean_absolute_difference_as_percent_of_the_mean_size": 6.7, "mean_absolute_difference_in_changes_between_members_as_percent_of_their_mean_size": 122.2}}}, {"quantity": "the classical barrier to capturing a hole, in eV, where the level is in the gap and the curves give one under 2.5", "methods_and_checks": ["DFT, in supercells of 120 to 224 sites, with the screened hybrid HSE06, r²SCAN with 1/ε∞ of exact exchange (DD-r²SCAN), the middle-range hybrid HISS and plain r²SCAN. Each has its own band edges and its own curves, along the line between the two charges' minima. A small v is a vacancy. These missed their lab check: half of 16 in HSE06 were 0.12 to 2.3 eV where the measured activation energy is under 0.09, so a high one doesn't show that the real capture is slow."], "members": [{"member": "(+1/0)", "note": "Its own record has further notes.", "HSE06": 0.09, "r²SCAN": 0.01}, {"member": "(0/-1)", "note": "Its own record has further notes. HSE06's is over 2.5. r²SCAN's rests on an extended curve."}]}]}